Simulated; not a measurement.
{"formula": "HfNbMn2", "space_group": "I4/mmm", "property": "magnetic ground state among collinear orders", "method": {"name": "r²SCAN", "program": "dft", "known_error": "On metals of V to Ni other than oxides and halides in our tests, it told rightly whether a magnet has a net moment or is an antiferromagnet in 82 of 96, made strong magnets' net moments 14% too large on average, and gave moments to 13 of 22 that have no magnetic order. Its competing phases and elements may have used any of our builds. Put on one zero, their energies agreed within 0.13 meV per atom in nine of ten, but about one magnetic run in fifty ended in another state."}, "notes": ["The moments are spins alone, and a site's is that within a sphere whose radius is about 0.4 of its atom's shortest bond.", "The values with spin–orbit coupling rest on a further run, with no atom moved and the spins started along c. All the others leave it out.", "Plain r²SCAN's moments in the antiferromagnetic metals that we tested were about right where the measured ones are large, but 1 to 2 μB too high where those are about 2 μB or less. Plain r²SCAN also gives moments, small or large, to many metals that have no magnetic order.", "r²SCAN's large moments on Mn made several metals' volumes over 5% too large in our tests."], "caution": "Some of these results are doubtful; see the notes after them.", "values": {"magnetic_order": "antiferromagnetic", "kind_of_order_is_decided_in_this_method": true, "net_moment_μB_per_formula_unit": 0.0, "site_moments_μB": {"Mn": [3.49, -3.49]}, "with_spin_orbit": {"sizes_of_spin_moments_μB": {"Mn": 3.48}}, "without_it_on_the_same_k_points": {"sizes_of_spin_moments_μB": {"Mn": 3.48}}}, "structure": {"cell": {"a": 4.166, "c": 7.847}, "sites": [["Hf", "2a", 0, 0, 0], ["Nb", "2b", 0, 0, 0.5], ["Mn", "4d", 0, 0.5, 0.25]], "relaxed_in": "r²SCAN", "starting_structure": "a calculated one from the Alexandria database"}, "ground_state": {"method": "r²SCAN", "program": "dft", "energy_above_hull_meV_per_atom": 125}, "notes_on_the_results": {"notes": ["By their coarse meshes of k-points, the list's energies can be several meV off.", "The crystal's relaxation began in space group Fm-3m with 4 atoms in the primitive cell, and didn't keep that symmetry.", "Spins are parallel out to 2.95 Å, and opposed in all of the Mn–Mn pairs at 3.92 Å and in none at 4.17 Å. The spins form alternating (001) layers, 3.9 Å apart. In the usual cubic axes of the undistorted crystal, they are (100) layers.", "This is the lowest state found from 22 collinear starts. The list's distances and energies, per Mn, are from rougher runs with fewer k-points, on one structure from earlier in the search, far from the final one. With the two compared states relaxed and with the full k-points, this state lies 90 meV per Mn below parallel spins. The order that is lowest in the list ends 90 meV per Mn above this one. The list leaves out further states, from +264 up.", "This order ends lower than in the list, after a relaxation that strains the crystal by up to 17.2%.", "In the relaxed state with parallel spins, an ion's moment is under half of its size here, so that difference isn't a coupling of the spins."]}}